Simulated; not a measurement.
{"formula": "MgCu2Zn6", "space_group": "Immm", "property": "relaxed structure and formation energy", "method": {"name": "r²SCAN", "program": "dft", "known_error": "On alloys and other crystals with few anions or none in our tests, it missed measured formation enthalpies by 0.05 eV per atom and volumes by 1.5% on average. Its competing phases and elements may have used any of our builds. Put on one zero, their energies agreed within 0.13 meV per atom in nine of ten, but about one magnetic run in fifty ended in another state."}, "notes": ["A learned potential took the relaxation's first steps, and DFT finished it. No distortion of lower symmetry was looked for, except any that an order of spins or orbitals brings, so the crystal may be unstable against one.", "The hull is built from a list of measured and predicted phases of these elements, in the same method. Most of those were relaxed by a learned potential and then loosely by DFT, which in a few left the potential's cell as it was.", "In our tests the cohesive energies of 22 transition metals missed by 0.4 eV per atom on average, and a compound carries its elements' errors in proportion.", "The states at the Fermi level are averaged over about 0.1 eV.", "A label such as Zn1 counts that element's sites, in the structure's order.", "The formation energy is relative to hcp Mg, fcc Cu and hcp Zn.", "Our list of phases has no other structure of this formula, so none was compared."], "values": {"formation_energy_eV_per_atom": -0.026, "energy_above_hull_meV_per_atom": 107, "cohesive_energy_eV_per_atom": 2.06, "band_gap_eV": 0.0, "states_at_fermi_level_per_eV_per_atom": 0.25, "unenhanced_sommerfeld_coefficient_mJ_per_K2_per_mol_of_atoms": 0.58, "density_g_per_cm3": 7.0, "volume_Å3_per_atom": 14.33, "magnetic_order": "none", "dimensions_of_bonding": 3, "is_polar": false, "nearest_neighbours_Å": {"Zn–Zn": 2.39, "Cu–Zn": 2.61, "Mg–Zn": 2.77}, "neighbours": {"Mg": "12 Zn (4 at 2.77 and 8 at 2.95 Å) and 2 Mg at 2.80 Å", "Cu": "10 Zn (2 at 2.61, 4 at 2.65 and 4 at 2.70 Å) and 2 Cu at 2.80 Å", "Zn1": "5 Zn (1 at 2.39, 2 at 2.50 and 2 at 2.80 Å), 4 Cu at 2.65 Å and 2 Mg at 2.77 Å", "Zn2": "6 Zn at 2.50 to 2.80 Å, 3 Cu (1 at 2.61 and 2 at 2.70 Å) and 2 Mg at 2.95 Å"}, "lowest_mixture_of_other_formulas": [{"formula": "Cu17Zn35", "space_group": "P1", "share_of_atoms": 0.667, "formation_energy_eV_per_atom": -0.115, "structure_is_from": "the Materials Project"}, {"formula": "MgZn2", "space_group": "P6_3/mmc", "share_of_atoms": 0.308, "formation_energy_eV_per_atom": -0.165, "structure_is_from": "the Materials Project"}, {"formula": "Mg2CuZn3", "space_group": "R-3m", "share_of_atoms": 0.026, "formation_energy_eV_per_atom": -0.198, "structure_is_from": "Alexandria"}], "energy_above_that_mixture_meV_per_atom": 107}, "structure": {"cell": {"a": 2.803, "b": 7.171, "c": 12.837}, "sites": [["Mg", "2a", 0, 0, 0], ["Cu", "4j", 0.5, 0, 0.3516], ["Zn", "4h", 0, 0.1669, 0.5], ["Zn", "8l", 0, 0.319, 0.3247]], "relaxed_in": "r²SCAN", "before_relaxation": {"source": "a calculated one from the Alexandria database", "space_group": "Immm", "cell": {"a": 2.878, "b": 7.17, "c": 13.143}, "sites": [["Mg", "2a", 0, 0, 0], ["Cu", "4j", 0.5, 0, 0.3522], ["Zn", "4h", 0, 0.169, 0.5], ["Zn", "8l", 0, 0.3181, 0.3245]]}}, "notes_on_the_results": {"notes": ["No lower state came from starting with parallel spins."]}, "run_times": {"relaxation_and_ground_state": ["The learned potential PET-MAD, first guess at the structure, which DFT may not use (9 atoms): 12 s on 4 vCPUs (AMD EPYC).", "r²SCAN single point, 5 runs (9 atoms): from 7 s (64 k-points, spin-polarised) to 20 s (320 k-points, spin-polarised, light settings) on 4 vCPUs, summing to 65 s.", "r²SCAN relaxation, 2 runs (9 atoms, 5 steps): 8 s (768 k-points) and 9 s (320 k-points) on 16 vCPUs (AMD EPYC).", "r²SCAN single point with band energies (9 atoms, 320 k-points, bands at 307 k-points): 11 s on 16 vCPUs (AMD EPYC).", "Together these used 13 vCPU-minutes."]}}